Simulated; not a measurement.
{"formula": "Y6InAs2Se3", "space_group": "C2/m", "property": "optical response and colour of a metal", "method": {"name": "r²SCAN+rVV10", "program": "dft", "known_error": "In our tests on 21 metals, its reflectance near 633 nm missed the measured one by 4 percentage points in the median, but by 19 to 28 in copper, TiN and AuAl₂, and in an earlier test by 38 in VN."}, "notes": ["The spectrum is that of independent particles, without local fields or spin–orbit coupling. The free electrons' damping isn't calculated, but taken as 0.1 eV. The transitions between bands are smeared by 0.1 eV, and their lifetimes, which would smooth peaks and dips, are left out.", "A reflectance is a flat surface's at normal incidence, and the colour is that of its mirror reflection in daylight. They and ε are means over polarisations. The film is free-standing and has that mean ε, and the sunlight is AM1.5G. The sphere is far smaller than the wavelength, and a value for a range is a mean over photon energy.", "The lowest plasmon is taken as the first energy at which ε₁ rises through zero with an ε₂ under 2, or under 5 if that zero is sharp. The strongest peak of energy loss can lie far higher. Over 8 eV ε₁ often grazes zero, so the plasmon can be many eV wide, and another zero could have counted. Its energy hasn't been tested against measurement."], "structure": {"cell": {"a": 18.084, "b": 4.069, "c": 8.381, "beta": 103.37}, "sites": [["Y", "4i", 0.168, 0, 0.0927], ["Y", "4i", 0.1705, 0, 0.576], ["Y", "4i", 0.4976, 0, 0.7408], ["In", "2a", 0, 0, 0], ["As", "4i", 0.3323, 0, 0.6642], ["Se", "2c", 0, 0, 0.5], ["Se", "4i", 0.3322, 0, 0.1692]], "relaxed_in": "r²SCAN+rVV10", "starting_structure": "a calculated one from the Alexandria database"}, "values": {"unscreened_plasma_energy_of_free_electrons_eV": 3.14, "least_unscreened_plasma_energy_over_polarisations_eV": 2.98, "polarisation_of_plasmon_and_onset": "none, as they are those of the mean ε", "lowest_plasmon_eV": 15.96, "interband_onset_eV": null, "reflectance_percent": {"450 nm": 31, "550 nm": 28, "633 nm": 31, "650 nm": 33}, "permittivity_at_633_nm": {"ε1": 2.4, "ε2": 7.1}, "interband_ε2": {"0.5 eV": 25, "0.75 eV": 15, "1 eV": 14, "1.25 eV": 13, "1.5 eV": 9.9, "2 eV": 6.8, "3 eV": 7.5, "5 eV": 7.3}, "colour_CIELAB": {"L*": 61, "a*": 4, "b*": -2, "C*": 4}, "sunlight_absorbed_by_an_opaque_piece_percent": 60, "daylight_through_a_10_nm_film_percent": 52, "width_of_hyperbolic_range_eV": 0.0, "absorption_of_a_small_sphere_in_water_um2_per_um3": {"400 to 700 nm": 18, "700 to 1350 nm": 11}, "mean_interband_ε2_from_800_to_2500_nm": 14}, "ground_state": {"method": "r²SCAN+rVV10", "program": "dft", "energy_above_hull_meV_per_atom": 45, "magnetic_order": "none"}, "notes_on_the_results": {"notes": ["The free electrons' plasma energy is 3.14 eV (3.3 at 49° from c, 3.2 along b and 3.0 at 36° from a). The mean ε₁ first rises through zero at 1.07 eV, but with an ε₂ of 15 that is too damped to count as a plasmon. The lowest zero that is sharp, or has little loss, is the plasmon at 15.96 eV.", "Up to 8 eV, the mean ε₂ of the transitions between bands has a local peak of 7.8 at 5.3 eV. It is already over 1 at 0.3 eV, the lowest energy that is looked at, so no onset is given. A clear window, in which it stays under 1 just above the plasmon, is looked for only where the plasmon lies under 5 eV.", "At 633 nm, depending on the polarisation, the reflectance runs from 28 to 33%, a contrast of 5 points.", "The absorption of a small sphere of it in water has no strong, clear peak between 0.5 and 5 eV, but rises to 42 μm² per μm³ by 5 eV. The sphere's plasmon needs ε₁ near −3.5 and a small ε₂.", "From 0.90 eV to 1.77 eV, ε₁ is negative for one polarisation and positive for another, and that is the widest of several such stretches. But to count as hyperbolic it has to be larger in size than ε₂ in both, and no such range is 0.05 eV wide. Within that stretch it comes nearest at 1.14 eV, where ε is −3.1 + 16i along b and 2.6 + 14i at 35° from a."]}, "run_times": {"this_property": ["r²SCAN+rVV10 single point with independent-particle optics (12 atoms, 240 k-points, 120-point k-mesh for the optics, 193 bands, k·p interpolation between the k-points): 61 s on 16 vCPUs (AMD EPYC)."]}}